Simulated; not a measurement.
{"formula": "Sc2Cu3Al5", "space_group": "Cmc2_1", "property": "Bader charges", "method": {"name": "r²SCAN, with Bader's analysis of the density", "program": "our DFT code", "known_error": "In our tests on over 100 crystals, our DFT code's and VASP's mean charges of an element differed by 0.01 e in the median, and by about 0.3 e at most, in perchlorates, where our DFT code's match a calculation with all the electrons."}, "notes": ["Sites are numbered by element in the order of the structure's list, and are given only where an element's atoms differ by 0.05 e or more.", "A Bader charge is not an oxidation state: in a salt it's usually smaller, and in an alloy it also counts how the atoms share the space.", "Our own script averages the atoms' charges, and gives any maximum of the density on a bond between two like atoms of a non-metal or metalloid to those atoms.", "Electrons between the atoms, as in an electride, count as an atom's unless the density has a maximum there."], "values": {"mean_charges_e": {"Sc": 1.5, "Cu": -2.62, "Al": 0.97}, "charges_of_unlike_sites_e": {"Sc1": 1.53, "Sc2": 1.46, "Cu1": -2.42, "Cu2": -2.97, "Cu3": -2.46, "Al1": 0.73, "Al2": 1.27, "Al3": 0.81, "Al4": 1.08, "Al5": 0.97}, "mean_basin_volumes_Å3": {"Sc": 11.5, "Cu": 25.1, "Al": 11.9}}, "structure": {"cell": {"a": 4.05, "b": 23.886, "c": 6.528}, "sites": [["Sc", "4a", 0, 0.0199, 0], ["Sc", "4a", 0, 0.3253, 0.0315], ["Cu", "4a", 0, 0.1091, 0.7453], ["Cu", "4a", 0, 0.2723, 0.5417], ["Cu", "4a", 0, 0.4535, 0.7798], ["Al", "4a", 0, 0.0988, 0.3588], ["Al", "4a", 0, 0.2077, 0.8363], ["Al", "4a", 0, 0.2097, 0.242], ["Al", "4a", 0, 0.3765, 0.5095], ["Al", "4a", 0, 0.4459, 0.168]], "relaxed_in": "r²SCAN", "starting_structure": "a calculated one from the Alexandria database"}, "ground_state": {"method": "r²SCAN", "program": "our DFT code", "energy_above_hull_meV_per_atom": 20, "magnetic_order": "none"}, "run_times": {"this_property": ["Our DFT code, r²SCAN single point with Bader charges (20 atoms, 336 k-points): 52 s on 16 vCPUs (AMD EPYC)."]}}